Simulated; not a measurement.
{"formula": "Sc2Mg", "space_group": "I4/mmm", "property": "relaxed structure and formation energy", "method": {"name": "r²SCAN", "program": "dft", "known_error": "On alloys and other crystals with few anions or none in our tests, it missed measured formation enthalpies by 0.05 eV per atom and volumes by 1.5% on average. Its competing phases and elements may have used any of our builds. Put on one zero, their energies agreed within 0.13 meV per atom in nine of ten, but about one magnetic run in fifty ended in another state."}, "notes": ["A learned potential took the relaxation's first steps, and DFT finished it. No distortion of lower symmetry was looked for, except any that an order of spins or orbitals brings, so the crystal may be unstable against one.", "The hull is built from a list of measured and predicted phases of these elements, in the same method. Most of those were relaxed by a learned potential and then loosely by DFT, which in a few left the potential's cell as it was.", "In our tests the cohesive energies of 22 transition metals missed by 0.4 eV per atom on average, and a compound carries its elements' errors in proportion.", "The states at the Fermi level are averaged over about 0.1 eV.", "The formation energy is relative to hcp Sc (ferromagnetic in r²SCAN, unlike the real metal; the moments lower that metal by about 40 meV per Sc atom) and hcp Mg.", "r²SCAN can give a metal moments that are too large, or that the real one lacks, and can choose the wrong order."], "caution": "Some of these results are doubtful; see the notes after them.", "values": {"formation_energy_eV_per_atom": -0.032, "energy_above_hull_meV_per_atom": 0, "cohesive_energy_eV_per_atom": 3.29, "band_gap_eV": 0.0, "states_at_fermi_level_per_eV_per_atom": 0.53, "unenhanced_sommerfeld_coefficient_mJ_per_K2_per_mol_of_atoms": 1.26, "density_g_per_cm3": 2.62, "volume_Å3_per_atom": 24.1, "magnetic_order": "ferromagnetic", "kind_of_order_is_decided_in_this_method": true, "net_moment_μB_per_formula_unit": 1.14, "dimensions_of_bonding": 3, "is_polar": false, "nearest_neighbours_Å": {"Sc–Mg": 3.21}, "neighbours": {"Sc": "4 Mg at 3.21 Å and 8 Sc (4 at 3.21 and 4 at 3.32 Å) [cuboctahedron]", "Mg": "8 Sc at 3.21 Å and 4 Mg at 3.32 Å [cuboctahedron]"}, "lowest_mixture_of_other_formulas": [{"formula": "Sc4Mg3", "space_group": "I4/mmm", "share_of_atoms": 0.778, "formation_energy_eV_per_atom": -0.036, "structure_is_from": "Alexandria"}, {"formula": "Sc", "share_of_atoms": 0.222}], "energy_above_that_mixture_meV_per_atom": -4}, "structure": {"cell": {"a": 3.32, "c": 13.118}, "sites": [["Sc", "4e", 0, 0, 0.3335], ["Mg", "2a", 0, 0, 0]], "relaxed_in": "r²SCAN", "before_relaxation": {"source": "a calculated one from the Alexandria database", "space_group": "C2/m", "cell": {"a": 12.039, "b": 3.265, "c": 7.566, "beta": 105.22}, "sites": [["Sc", "4i", 0.1436, 0, 0.0337], ["Sc", "4i", 0.1868, 0, 0.6313], ["Mg", "4i", 0.4718, 0, 0.7019]]}}, "notes_on_the_results": {"notes": ["The crystal's relaxation moved far from the starting structure.", "The crystal's relaxation began in space group C2/m with 6 atoms in the primitive cell, and ended within 0.03 Å of the higher symmetry of space group I4/mmm.", "Another structure of this formula, one from the Materials Project in space group Cmcm, lies 10 meV per atom above the crystal."]}, "run_times": {"relaxation_and_ground_state": ["The learned potential PET-MAD, first guess at the structure, which DFT may not use (6 atoms): 10 s on 4 vCPUs (AMD EPYC).", "r²SCAN single point, 6 runs (6 atoms): from 15 s (60 k-points, spin-polarised) to 62 s (288 k-points, spin-polarised, light settings) on 4 vCPUs (Intel Xeon), summing to 3.0 min.", "r²SCAN single point, 36 runs (spin-polarised): from 8 s (6 atoms, 384 k-points, light settings) to 1.9 min (24 atoms, 192 k-points) on 16 vCPUs, summing to 16 min.", "r²SCAN relaxation, 8 runs (spin-polarised): from 8 s (6 atoms, 288 k-points, 2 steps) to 1.8 min (24 atoms, 96 k-points, 6 steps) on 16 vCPUs, summing to 6.0 min.", "r²SCAN single point (6 atoms, 384 k-points, spin-polarised, light settings): 22 s on 16 vCPUs (Intel Xeon).", "r²SCAN single point (6 atoms, 288 k-points, spin-polarised, light settings): 3.3 min on 4 vCPUs (Intel Xeon).", "r²SCAN single point with band energies (3 atoms, 3,087 k-points, bands at 848 k-points, spin-polarised): 14 s on 16 vCPUs (AMD EPYC).", "Together these used 6.5 vCPU-hours."]}}